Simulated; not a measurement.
{"formula": "La2IrCu", "space_group": "Amm2", "property": "optical response and colour of a metal", "method": {"name": "r²SCAN", "program": "dft", "known_error": "In our tests on 21 metals, its reflectance near 633 nm missed the measured one by 4 percentage points in the median, but by 19 to 28 in copper, TiN and AuAl₂, and in an earlier test by 38 in VN."}, "notes": ["The spectrum is that of independent particles, without local fields or spin–orbit coupling. The free electrons' damping isn't calculated, but taken as 0.1 eV. The transitions between bands are smeared by 0.1 eV, and their lifetimes, which would smooth peaks and dips, are left out.", "A reflectance is a flat surface's at normal incidence, and the colour is that of its mirror reflection in daylight. They and ε are means over polarisations. The film is free-standing and has that mean ε, and the sunlight is AM1.5G. The sphere is far smaller than the wavelength, and a value for a range is a mean over photon energy. The dip is the lowest clear local minimum from 390 to 750 nm, and its place is only rough.", "r²SCAN puts the filled d bands of Cu too high, so any transitions from them begin too low, in a true metal by some tenths of an eV. r²SCAN misplaces the f levels of La, so the transitions from or to them are unreliable.", "The lowest plasmon is taken as the first energy at which ε₁ rises through zero with an ε₂ under 2, or under 5 if that zero is sharp. The strongest peak of energy loss can lie far higher. Over 8 eV ε₁ often grazes zero, so the plasmon can be many eV wide, and another zero could have counted. Its energy hasn't been tested against measurement."], "caution": "The crystal's structure or ground state is in some doubt; see the notes after the results.", "values": {"unscreened_plasma_energy_of_free_electrons_eV": 4.6, "least_unscreened_plasma_energy_over_polarisations_eV": 3.94, "polarisation_of_plasmon_and_onset": "along a", "lowest_plasmon_eV": 10.49, "interband_onset_eV": null, "reflectance_percent": {"450 nm": 50, "550 nm": 52, "633 nm": 56, "650 nm": 56}, "permittivity_at_633_nm": {"ε1": 0.29, "ε2": 22}, "dip_in_reflectance": {"wavelength_nm": 420, "reflectance_percent": 50}, "interband_ε2": {"0.5 eV": 56, "0.75 eV": 29, "1 eV": 18, "1.25 eV": 12, "1.5 eV": 18, "2 eV": 21, "3 eV": 15, "5 eV": 8.3}, "colour_CIELAB": {"L*": 78, "a*": 3, "b*": 2, "C*": 3}, "sunlight_absorbed_by_an_opaque_piece_percent": 43, "daylight_through_a_10_nm_film_percent": 24, "width_of_hyperbolic_range_eV": 0.0, "absorption_of_a_small_sphere_in_water_um2_per_um3": {"400 to 700 nm": 15, "700 to 1350 nm": 6.6}, "mean_interband_ε2_from_800_to_2500_nm": 23}, "structure": {"cell": {"a": 4.478, "b": 4.049, "c": 10.751}, "sites": [["La", "2a", 0, 0, 0], ["La", "2b", 0.5, 0, 0.2736], ["Ir", "2a", 0, 0, 0.7156], ["Cu", "2b", 0.5, 0, 0.5664]], "relaxed_in": "r²SCAN", "starting_structure": "a calculated one from the Open Quantum Materials Database"}, "ground_state": {"method": "r²SCAN", "program": "dft", "energy_above_hull_meV_per_atom": 39, "magnetic_order": "none"}, "notes_on_the_results": {"notes": ["The free electrons' plasma energy is 4.60 eV (5.3 along a, 4.5 along b and 3.9 along c). The plasmon is given for light polarised along a, where the crystal conducts best. That polarisation's ε₁ first rises through zero at 1.35 eV, but with an ε₂ of 16 that is too damped to count as a plasmon. The lowest zero that is sharp, or has little loss, is the plasmon at 10.49 eV.", "Up to 8 eV, the mean ε₂ of the transitions between bands has a local peak of 23 at 1.8 eV. For light polarised along a, the ε₂ of the transitions between bands is already over 1 at 0.3 eV, the lowest energy that is looked at, so no onset is given. A clear window, in which it stays under 1 just above the plasmon, is looked for only where the plasmon lies under 5 eV.", "At 633 nm, by axis, ε is −1.9 + 21i along a, −3.1 + 21i along b and 5.9 + 24i along c. Depending on the polarisation, it reflects 56% along a, 57% along b and 53% along c, a contrast of 4 points.", "Between 0.5 and 5 eV, a small sphere of it in water absorbs with its most prominent peak at 1.24 eV, where its cross-section for each volume is 9.5 μm² per μm³ and ε is 0.82 + 12i for the polarisation that absorbs most. By 5 eV that cross-section has risen further, to 66. The sphere's plasmon needs ε₁ near −3.5 and a small ε₂.", "From 1.80 eV to 2.86 eV, ε₁ is negative for one polarisation and positive for another, and that is the widest of several such stretches. But to count as hyperbolic it has to be larger in size than ε₂ in both, and no such range is 0.05 eV wide. Within that stretch it comes nearest at 2.06 eV, where ε is −2.8 + 19i along a, −3.2 + 18i along b and 4.0 + 23i along c.", "The remaining notes are on the crystal's structure and ground state.", "Another structure of this formula, one from OQMD in space group P2_1/m, lies 37 meV per atom below the crystal."]}, "run_times": {"this_property": ["r²SCAN single point with independent-particle optics (4 atoms, 576 k-points, 88 bands, k·p interpolation between the k-points): 1.9 min on 4 vCPUs (Intel Xeon)."]}}